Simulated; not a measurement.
{"formula": "BaP2", "space_group": "P2_1/c", "property": "point defect", "of": {"defect": "P vacancy", "site": ["P", "4e", 0.4319, 0.6075, 0.3045]}, "method": {"name": "r²SCAN+rVV10 supercell at one k-point, searched from several starting structures in PBEsol, corrected for its size, and set against HSE06's band edges", "program": "VASP 6.6.1, with our DFT code for the band edges and the permittivity, and pydefect 0.10.1 for the correction", "known_error": "This sort of defect wasn't checked systematically, but donors' levels deeper than 0.1 eV were 0.4 eV from measured ones on average, and anion vacancies' 0.6 eV; formation energies were 0.5 eV off for Schottky and Frenkel pairs, nearly all in halides, and a like calculation of neutral oxygen vacancies was 0.8 eV off."}, "notes": ["Charges from +3 to −1 were calculated, in a supercell of 54 atoms whose images lie 10.2 Å apart. There, at one mean-value k-point, away from Γ, VASP relaxed 16 defect structures with PBEsol, and then, with r²SCAN+rVV10, the best at each charge that the defect held. A relaxation stops, often at its first step in the second functional, once it is predicted to gain under 4 meV more in the first or 8 meV in the second, and that gain is counted. One that runs out of steps may have up to 50 meV left. The size correction (after Kumagai and Oba) uses a static permittivity taken as 15 to 21 by axis. In our DFT code's perturbation theory with r²SCAN a polar vibration is too near zero in frequency to fix the permittivity, and that vibration is taken as real and very soft. Of three sites it is on the one that is lowest at a charge of +1, by 0.00 and 0.01 eV in PBEsol. Its other charges were started only there, and on another site its levels may differ.", "Only the nearest neighbours are listed, so longer bonds may be left out."], "caution": "Some of these results are doubtful; see the notes after them.", "structure": {"cell": {"a": 6.372, "b": 12.17, "c": 7.711, "beta": 126.73}, "sites": [["Ba", "2a", 0, 0, 0], ["Ba", "4e", 0.2731, 0.1611, 0.6666], ["P", "4e", 0.1764, 0.7054, 0.3473], ["P", "4e", 0.32, 0.6263, 0.9686], ["P", "4e", 0.4319, 0.6075, 0.3045]], "relaxed_in": "r²SCAN+rVV10", "starting_structure": "a calculated one from the Materials Project"}, "values": {"stable_charges": null, "transition_levels": null, "formation_energy_with_fermi_level_at_valence_band_top_eV": null, "formation_energy_with_fermi_level_in_mid_gap_eV": null}, "ground_state": {"method": "r²SCAN+rVV10", "program": "our DFT code", "energy_above_hull_meV_per_atom": 0, "magnetic_order": "none"}, "notes_on_the_results": {"notes": ["The band edges are HSE06's, by our DFT code, 1.1 eV apart. Aligned by the mean electrostatic potential, HSE06's valence-band top lies 0.27 eV below r²SCAN+rVV10's, and its conduction-band bottom 0.14 eV above r²SCAN+rVV10's, whose gap is 0.71 eV with the supercell's settings. Unless it is said below, a deep level stays put while those edges move, so its depth changes by that edge's shift.", "The defect's levels aren't settled, since at a charge of +3 the whole cell rearranged. Started from the same rearrangement, the perfect supercell gains nothing that matters in PBEsol, so the rearrangement is the defect's own, and reaches too far for this cell.", "The study goes on without counting those runs of the defect, so none of the numbers below is settled. That leaves no calculated state at a charge of +3, though one there may be stable. It may lie far lower, so any formation energy below may be far too high, and any charge beyond those that were calculated is a guess. As the Fermi level rises through the gap, the defect's charge goes from +1 to −1. (+1/−1) isn't settled: at a charge of 0, not every starting structure settled in the search for a distortion that traps its electron. Whatever that state's energy, the charges +1 and −1 cross 0.61 eV above the valence-band top and 0.51 eV below the conduction-band bottom, so the donor level is at least that deep. The charge of −1 may not be stable at all, since the state at a charge of 0 may lie lower.", "At a charge of +1, one P atom nearby moves 1.4 Å, to lie between two empty sites, and then has 2 P at 2.23 to 2.28 Å, while one other P atom moves 0.8 Å. At a charge of −1, its 2 nearest P (at first 2.20 to 2.25 Å away) move about 0.05 Å inwards.", "Formation energy, not settled: 0.70 eV with the Fermi level in mid-gap (0.14 eV at the valence-band top and 0.25 eV at the conduction-band bottom), under the conditions of growth that favour the defect most, with a chemical potential, counted from the element at 0 K, of −0.42 eV for P, in equilibrium with solid Ba₃P₄ from the Materials Project. Under the conditions that favour it least, it costs 0.07 eV more.", "At a charge of +3 at least one starting structure didn't settle, or rearranged the whole cell, and is left out. Not every starting structure settled in the search for a distortion that traps an electron at a charge of +1, so a lower state at a charge of 0 may have been missed.", "These further numbers aren't settled. A state at a charge of 0 isn't counted, since a carrier might trap itself more deeply. If it is counted, then by r²SCAN+rVV10's own states, at +1, 0 and −1, the metastable (+1/0) lies 0.37 eV below the conduction-band bottom.", "The remaining notes are on the crystal's structure and ground state.", "At its size, the gap in r²SCAN+rVV10 is typically 20 to 40% too narrow, by our tests, and can be under half the real one."]}, "run_times": {"this_property": ["Our DFT code, r²SCAN single point (18 atoms, 18 k-points): 11 s on 4 vCPUs (AMD EPYC).", "Our DFT code, r²SCAN single point (18 atoms, 84 k-points): 12 s on 16 vCPUs (AMD EPYC).", "Our DFT code, r²SCAN single point with band energies (18 atoms, 48 k-points, bands at 122 k-points): 20 s on 16 vCPUs (AMD EPYC).", "Our DFT code, r²SCAN single point with band energies, 2 runs (18 atoms): 18 s (40 k-points, bands at 4 k-points) and 21 s (48 k-points, bands at 5 k-points) on 4 vCPUs (AMD EPYC).", "Our DFT code, HSE06 single point with band energies (18 atoms, 40 k-points, bands at 2 k-points): 2.3 min on 32 vCPUs (AMD EPYC).", "Our DFT code, r²SCAN DFPT Γ-point phonons, permittivity and Born charges with their ground state (18 atoms, 84 k-points, further k-points of its own for the field's response): 3.0 min on 16 vCPUs (AMD EPYC).", "Our DFT code, r²SCAN DFPT Γ-point phonons with their ground state (18 atoms, 324 k-points): 8.1 min on 16 vCPUs (Intel Xeon).", "pydefect, finite-size charge corrections, 15 runs: 2 to 3 s each on 4 vCPUs (Intel Xeon), summing to 31 s.", "Its runs, timed or not, include those on the perfect crystal, and any on an element, but not those behind its hull of competing phases."]}}